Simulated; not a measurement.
{"material": "amorphous Al₂Hf₂O₇ on InGaAs₂", "family": "amorphous insulators on silicon, germanium and other cubic channels", "design": {"channel": "InGaAs2", "host": "Al", "guest": "Hf", "share": 0.5, "nitrogen": 0}, "what": "one periodic stack of amorphous Al₂Hf₂O₇ and InGaAs₂(001), with two interfaces", "formula": "Al28Ga24Hf28In24As40O110", "method": "A stack is periodic, with two abrupt interfaces on InGaAs₂(001), and has no native oxide, interlayer, hydrogen or fixed charge. Both of the channel's faces end in Ga and In. The insulator has just enough extra anions to take the electrons of the faces' cut bonds. The channel is an unstrained, ordered cell of eight atoms, and not a random alloy. The insulator was melted and quenched between the faces by the learned potential PET-MAD, with every mass set to 25 u, under restraints that keep the channel whole, its back bonds free of anions, the anions apart and the film unpolarised. Then r²SCAN relaxed it for up to about eight steps at one k-point, with the channel's inner planes held, and lined up the two sides by the potentials at their atoms. The insulator's edges are medians over 6 cells of the glass alone, which PET-MAD quenched and r²SCAN relaxed. They are from PBE0 with 1/ε∞ of exact exchange, in one snapshot of PET-MAD's zero-point and 300 K vibrations. The channel's edges are HSE06's at r²SCAN's lattice, with the valence edge raised as spin–orbit coupling raises r²SCAN's. The code is our DFT code, but for the channel's lattice and spin–orbit shift and the glass's ε∞, which are VASP's.", "check_against_measurements": {"summary": "This method failed its check, against internal photoemission from one group on 12 channels and photoemission from seven groups on silicon. Between channels, a change in the insulator's conduction edge over the channel's valence edge was 0.68 eV off (root mean square), where 0.5 was allowed and predicting no change gives 0.70. A change of insulator was 0.69 eV off for electrons, against 0.64, and 0.87 for holes, against 0.92. Without silica, both were about twice as far off as predicting no change. Against internal photoemission, the conduction edges of insulators other than silica lay 0.5 eV too low on silicon, on average, and 0.5 eV too high on germanium. Barriers for holes were 0.7 eV too high on average, and Al₂O₃'s and HfO₂'s on silicon 0.9 to 2.3 eV too high. Nine of the alloy channels weren't compared, SiGe among them. The channel's gap, which the barrier for electrons subtracts, is unchecked, as are the density, the permittivity and the bonds.", "properties": {}}, "caveats": ["The potential feels no long-range field, and it sets where the ions near the interface end up, and so the interface's dipole. Melting eight pairs again in r²SCAN moved their mean barriers by up to 0.7 eV, and the standard errors leave that out.", "A stack has a gap if r²SCAN gives it over 0.3 eV at its one k-point. The others are averaged in, and the mean is unsound if they are the majority.", "By our own rule, a cell is partly crystallised if its cations' strongest Bragg peak is over half a perfect crystal's. Glassy ones have 0.15 to 0.4 of it, and some lie between.", "The hybrid's gaps of these glasses can miss those of real films by about 2 eV either way. Silica's is 9.9 eV against a measured 8.9 (Afanas'ev and Stesmans, 2000)."], "against_photoemission": "This very pair wasn't compared. In the check's Al₂O₃ on InGaAs₂, the insulator's conduction edge over the channel's valence edge is 0.27 eV below one group's measured value, and the barrier for holes is 1.33 eV above what follows from that group's gap of the insulator. In the check's HfO₂ on InGaAs₂, the insulator's conduction edge over the channel's valence edge is within 0.1 eV of one group's measured value, and the barrier for holes is 0.55 eV above what follows from that group's gap of the insulator. This design may miss by another amount.", "this_stack": {"electron_barrier_ev": 3.067, "hole_barrier_ev": 3.055, "r2scan_gap_at_one_k_point_ev": 1.512}, "mean_of_all_stacks": {"electron_barrier_ev": 3.043, "hole_barrier_ev": 3.079, "percent_with_a_gap": 100.0}, "partly_crystallised": false, "strongest_bragg_peak_of_the_cations": 0.221, "mean_atom_of_the_channel_faces": {"bonds_to_insulator_anions": 2.25, "bonds_to_insulator_cations": 0.25, "bonds_along_the_face": 0.0, "share_with_under_four_bonds": 0.0}, "largest_force_left_ev_angstrom": 0.104, "quench_ps": 13.8, "structure_from_learned_potential": {"lattice_angstrom": [[11.782, 0.0, 0.0], [0.0, 11.782, 0.0], [0.0, 0.0, 31.57]], "sites_fractional": [["Ga", 0.9982, 0.9648, 0.4648], ["In", 0.2705, 0.2682, 0.4651], ["Ga", 0.9828, 0.4941, 0.4677], ["In", 0.3428, 0.7345, 0.4759], ["Ga", 0.5405, 0.0449, 0.4609], ["In", 0.7709, 0.257, 0.468], ["Ga", 0.4975, 0.4827, 0.4741], ["In", 0.7785, 0.7616, 0.4623], ["As", 0.1138, 0.3758, 0.4208], ["As", 0.3886, 0.1294, 0.4178], ["As", 0.133, 0.8487, 0.4249], ["As", 0.4057, 0.6107, 0.4155], ["As", 0.6192, 0.3689, 0.4219], ["As", 0.9008, 0.1225, 0.4232], ["As", 0.6235, 0.8816, 0.4211], ["As", 0.8909, 0.6245, 0.4137], ["Ga", 0.0047, 0.2493, 0.3733], ["In", 0.2433, 0.9921, 0.3756], ["Ga", 0.0086, 0.7556, 0.3724], ["In", 0.2475, 0.5009, 0.373], ["Ga", 0.5046, 0.2551, 0.3724], ["In", 0.7578, 0.0069, 0.3739], ["Ga", 0.5073, 0.7561, 0.3723], ["In", 0.7461, 0.4974, 0.3735], ["As", 0.1151, 0.125, 0.3265], ["As", 0.385, 0.375, 0.3265], ["As", 0.1151, 0.625, 0.3265], ["As", 0.385, 0.875, 0.3265], ["As", 0.6151, 0.125, 0.3265], ["As", 0.885, 0.375, 0.3265], ["As", 0.6151, 0.625, 0.3265], ["As", 0.885, 0.875, 0.3265], ["Ga", 0.0, 0.0, 0.2799], ["In", 0.25, 0.25, 0.2799], ["Ga", 0.0, 0.5, 0.2799], ["In", 0.25, 0.75, 0.2799], ["Ga", 0.5, 0.0, 0.2799], ["In", 0.75, 0.25, 0.2799], ["Ga", 0.5, 0.5, 0.2799], ["In", 0.75, 0.75, 0.2799], ["As", 0.1151, 0.375, 0.2332], ["As", 0.385, 0.125, 0.2332], ["As", 0.1151, 0.875, 0.2332], ["As", 0.385, 0.625, 0.2332], ["As", 0.6151, 0.375, 0.2332], ["As", 0.885, 0.125, 0.2332], ["As", 0.6151, 0.875, 0.2332], ["As", 0.885, 0.625, 0.2332], ["Ga", 0.0, 0.25, 0.1866], ["In", 0.25, 0.0, 0.1866], ["Ga", 0.0, 0.75, 0.1866], ["In", 0.25, 0.5, 0.1866], ["Ga", 0.5, 0.25, 0.1866], ["In", 0.75, 0.0, 0.1866], ["Ga", 0.5, 0.75, 0.1866], ["In", 0.75, 0.5, 0.1866], ["As", 0.1151, 0.125, 0.1399], ["As", 0.385, 0.375, 0.1399], ["As", 0.1151, 0.625, 0.1399], ["As", 0.385, 0.875, 0.1399], ["As", 0.6151, 0.125, 0.1399], ["As", 0.885, 0.375, 0.1399], ["As", 0.6151, 0.625, 0.1399], ["As", 0.885, 0.875, 0.1399], ["Ga", 0.0012, 0.008, 0.094], ["In", 0.2446, 0.2545, 0.09], ["Ga", 0.9914, 0.5083, 0.0937], ["In", 0.2403, 0.7606, 0.0945], ["Ga", 0.4932, 0.0158, 0.0936], ["In", 0.738, 0.2612, 0.0917], ["Ga", 0.4913, 0.507, 0.0934], ["In", 0.7495, 0.7507, 0.0946], ["As", 0.1037, 0.395, 0.0436], ["As", 0.3952, 0.1492, 0.0417], ["As", 0.1178, 0.8903, 0.0438], ["As", 0.3742, 0.6378, 0.0485], ["As", 0.6104, 0.402, 0.0438], ["As", 0.89, 0.141, 0.0507], ["As", 0.625, 0.8954, 0.0538], ["As", 0.8772, 0.6309, 0.0445], ["Ga", 0.9471, 0.3065, 0.0043], ["In", 0.293, 0.9851, 0.0034], ["Ga", 0.9914, 0.7642, 0.0021], ["In", 0.2187, 0.5443, 0.9992], ["Ga", 0.4917, 0.3132, 0.9896], ["In", 0.7779, 0.9954, 0.0071], ["Ga", 0.5069, 0.7689, 0.014], ["In", 0.7297, 0.5346, 0.9907], ["O", 0.5236, 0.6932, 0.58], ["O", 0.026, 0.6561, 0.6195], ["O", 0.7061, 0.1571, 0.5951], ["Al", 0.418, 0.9099, 0.5419], ["O", 0.2844, 0.8392, 0.5227], ["Al", 0.8227, 0.2563, 0.5808], ["O", 0.7687, 0.2009, 0.6842], ["O", 0.4462, 0.6929, 0.7365], ["O", 0.2703, 0.9479, 0.855], ["Al", 0.6845, 0.9977, 0.8865], ["Hf", 0.6278, 0.815, 0.6159], ["O", 0.8537, 0.6699, 0.838], ["O", 0.8484, 0.8679, 0.8027], ["Al", 0.7661, 0.9951, 0.794], ["O", 0.7298, 0.7189, 0.5284], ["Al", 0.2562, 0.2374, 0.7746], ["O", 0.7034, 0.3426, 0.7667], ["O", 0.16, 0.2543, 0.5235], ["O", 0.5032, 0.4373, 0.5738], ["O", 0.2234, 0.6399, 0.5779], ["O", 0.7295, 0.3623, 0.5593], ["O", 0.5419, 0.0323, 0.907], ["O", 0.7523, 0.1461, 0.7948], ["O", 0.4413, 0.8048, 0.8989], ["O", 0.8946, 0.5376, 0.5803], ["O", 0.3773, 0.4112, 0.9739], ["O", 0.6598, 0.9318, 0.662], ["O", 0.5689, 0.2652, 0.9431], ["O", 0.0771, 0.4376, 0.5859], ["Al", 0.3725, 0.4909, 0.9272], ["Hf", 0.3191, 0.7756, 0.8474], ["O", 0.6346, 0.8459, 0.7552], ["O", 0.7406, 0.5951, 0.9259], ["O", 0.154, 0.3165, 0.7445], ["O", 0.9029, 0.2476, 0.7368], ["Al", 0.0542, 0.2307, 0.9042], ["Al", 0.4829, 0.8315, 0.7551], ["O", 0.5249, 0.9318, 0.5845], ["O", 0.6935, 0.8516, 0.916], ["O", 0.4988, 0.565, 0.913], ["Hf", 0.3454, 0.5153, 0.7791], ["O", 0.5905, 0.3169, 0.6419], ["O", 0.5963, 0.1456, 0.7223], ["Hf", 0.9007, 0.628, 0.7381], ["O", 0.2048, 0.9203, 0.7426], ["O", 0.9494, 0.7741, 0.9007], ["Hf", 0.16, 0.907, 0.5573], ["O", 0.9855, 0.1175, 0.6755], ["O", 0.393, 0.1919, 0.8759], ["Hf", 0.2218, 0.3755, 0.686], ["O", 0.564, 0.324, 0.854], ["O", 0.8798, 0.887, 0.4922], ["O", 0.9209, 0.6117, 0.507], ["O", 0.3824, 0.4264, 0.8784], ["O", 0.886, 0.3193, 0.6262], ["Hf", 0.1948, 0.6776, 0.6415], ["O", 0.1558, 0.5135, 0.6599], ["O", 0.3462, 0.1781, 0.7384], ["Hf", 0.7205, 0.7582, 0.8106], ["Al", 0.6632, 0.4896, 0.7654], ["O", 0.8805, 0.8627, 0.9779], ["Hf", 0.5316, 0.5058, 0.8506], ["Al", 0.7203, 0.8875, 0.7106], ["O", 0.615, 0.6733, 0.8528], ["O", 0.7294, 0.9424, 0.5603], ["O", 0.1207, 0.0857, 0.5891], ["Al", 0.5699, 0.6853, 0.526], ["O", 0.6008, 0.6842, 0.98], ["O", 0.5184, 0.4973, 0.7842], ["O", 0.4414, 0.1975, 0.5741], ["O", 0.8543, 0.4108, 0.4897], ["Al", 0.2925, 0.9189, 0.6987], ["O", 0.0427, 0.6933, 0.6969], ["Al", 0.54, 0.1943, 0.8951], ["Al", 0.8451, 0.8541, 0.9236], ["O", 0.9785, 0.2586, 0.9497], ["Hf", 0.6256, 0.164, 0.655], ["Hf", 0.2552, 0.0883, 0.8856], ["O", 0.112, 0.5004, 0.5084], ["O", 0.0248, 0.3581, 0.6833], ["O", 0.1722, 0.8064, 0.8066], ["Hf", 0.9805, 0.4762, 0.6352], ["Hf", 0.0087, 0.775, 0.8407], ["O", 0.2607, 0.7742, 0.6891], ["Hf", 0.0429, 0.6109, 0.5542], ["O", 0.2192, 0.1407, 0.8154], ["O", 0.475, 0.0261, 0.5131], ["O", 0.1541, 0.847, 0.6185], ["Al", 0.9683, 0.0437, 0.8777], ["O", 0.7928, 0.7609, 0.6108], ["Hf", 0.7179, 0.2963, 0.8322], ["Hf", 0.592, 0.7097, 0.9164], ["O", 0.7596, 0.1019, 0.9574], ["O", 0.6885, 0.5302, 0.6138], ["O", 0.2988, 0.4164, 0.5633], ["Hf", 0.8607, 0.8409, 0.5556], ["Al", 0.71, 0.5829, 0.664], ["O", 0.9974, 0.9109, 0.6901], ["Al", 0.629, 0.4041, 0.6004], ["Al", 0.006, 0.3526, 0.7408], ["Al", 0.455, 0.0998, 0.7172], ["O", 0.4952, 0.8051, 0.5063], ["O", 0.955, 0.4813, 0.7572], ["O", 0.9215, 0.1968, 0.5472], ["O", 0.3193, 0.0189, 0.9375], ["Al", 0.9107, 0.2477, 0.6765], ["O", 0.1866, 0.2725, 0.886], ["O", 0.6576, 0.1268, 0.4941], ["O", 0.2159, 0.6011, 0.7595], ["O", 0.0927, 0.0814, 0.9077], ["O", 0.3765, 0.61, 0.8313], ["O", 0.6296, 0.5143, 0.7064], ["O", 0.6008, 0.6965, 0.6628], ["Al", 0.9482, 0.0304, 0.722], ["O", 0.0284, 0.0504, 0.7664], ["O", 0.9476, 0.9139, 0.6071], ["O", 0.8108, 0.3619, 0.9786], ["O", 0.8431, 0.9827, 0.894], ["O", 0.242, 0.0206, 0.6626], ["O", 0.1539, 0.7126, 0.8747], ["O", 0.9952, 0.5371, 0.8982], ["O", 0.2601, 0.2657, 0.6424], ["O", 0.0317, 0.9479, 0.8426], ["Hf", 0.8023, 0.2413, 0.9294], ["O", 0.3123, 0.9893, 0.5746], ["Al", 0.1056, 0.6271, 0.9171], ["O", 0.6239, 0.5515, 0.5029], ["Al", 0.4435, 0.9344, 0.9284], ["O", 0.3057, 0.3567, 0.8049], ["Al", 0.1618, 0.394, 0.5447], ["O", 0.0006, 0.7174, 0.7763], ["O", 0.2384, 0.5552, 0.9331], ["Al", 0.0596, 0.1495, 0.5423], ["O", 0.7026, 0.4793, 0.8285], ["O", 0.3596, 0.4605, 0.713], ["Hf", 0.3859, 0.572, 0.5773], ["O", 0.4161, 0.8343, 0.8032], ["O", 0.8016, 0.0011, 0.7352], ["O", 0.8041, 0.3681, 0.8829], ["O", 0.4177, 0.5958, 0.514], ["O", 0.0363, 0.7834, 0.5448], ["O", 0.8591, 0.5682, 0.6746], ["O", 0.4173, 0.3491, 0.4948], ["Hf", 0.3303, 0.1245, 0.6167], ["Hf", 0.9308, 0.7789, 0.6541], ["O", 0.4563, 0.1087, 0.6593], ["O", 0.4298, 0.9461, 0.7209], ["O", 0.3683, 0.6075, 0.641], ["O", 0.6909, 0.1634, 0.8793], ["Al", 0.7411, 0.2092, 0.7416], ["Al", 0.418, 0.3309, 0.5511], ["Hf", 0.4761, 0.5893, 0.6916], ["Hf", 0.7838, 0.5232, 0.5333], ["Hf", 0.1509, 0.7469, 0.7447], ["Al", 0.312, 0.3127, 0.8593], ["O", 0.0876, 0.6722, 0.9713], ["O", 0.9311, 0.19, 0.8748], ["O", 0.742, 0.6269, 0.7654], ["O", 0.4336, 0.8788, 0.9812], ["Hf", 0.8381, 0.5395, 0.8791], ["O", 0.6703, 0.9409, 0.8336], ["Hf", 0.0759, 0.0011, 0.6423], ["O", 0.8162, 0.774, 0.7013], ["Hf", 0.6154, 0.062, 0.5525], ["Hf", 0.1553, 0.9862, 0.7981], ["O", 0.0759, 0.0179, 0.514]]}, "structure_after_r2scan": {"lattice_angstrom": [[11.782, 0.0, 0.0], [0.0, 11.782, 0.0], [0.0, 0.0, 31.57]], "sites_fractional": [["Ga", 0.9921, 0.9494, 0.4654], ["In", 0.2637, 0.2514, 0.4651], ["Ga", 0.9749, 0.4779, 0.4686], ["In", 0.337, 0.7146, 0.476], ["Ga", 0.5344, 0.0303, 0.4619], ["In", 0.7652, 0.2385, 0.4705], ["Ga", 0.4917, 0.463, 0.4756], ["In", 0.7719, 0.7472, 0.4629], ["As", 0.1105, 0.3656, 0.4212], ["As", 0.3859, 0.1182, 0.4177], ["As", 0.1293, 0.8374, 0.425], ["As", 0.4064, 0.6008, 0.4141], ["As", 0.6159, 0.3551, 0.4232], ["As", 0.8991, 0.1125, 0.424], ["As", 0.6203, 0.8712, 0.4215], ["As", 0.8889, 0.6148, 0.4145], ["Ga", 0.9997, 0.2433, 0.3733], ["In", 0.2374, 0.9848, 0.3759], ["Ga", 0.0031, 0.75, 0.3725], ["In", 0.2428, 0.4957, 0.3737], ["Ga", 0.4991, 0.2488, 0.3726], ["In", 0.7532, 0.0009, 0.3746], ["Ga", 0.5024, 0.7513, 0.3722], ["In", 0.74, 0.4905, 0.3745], ["As", 0.1151, 0.125, 0.3265], ["As", 0.385, 0.375, 0.3265], ["As", 0.1151, 0.625, 0.3265], ["As", 0.385, 0.875, 0.3265], ["As", 0.6151, 0.125, 0.3265], ["As", 0.885, 0.375, 0.3265], ["As", 0.6151, 0.625, 0.3265], ["As", 0.885, 0.875, 0.3265], ["Ga", 0.0, 0.0, 0.2799], ["In", 0.25, 0.25, 0.2799], ["Ga", 0.0, 0.5, 0.2799], ["In", 0.25, 0.75, 0.2799], ["Ga", 0.5, 0.0, 0.2799], ["In", 0.75, 0.25, 0.2799], ["Ga", 0.5, 0.5, 0.2799], ["In", 0.75, 0.75, 0.2799], ["As", 0.1151, 0.375, 0.2332], ["As", 0.385, 0.125, 0.2332], ["As", 0.1151, 0.875, 0.2332], ["As", 0.385, 0.625, 0.2332], ["As", 0.6151, 0.375, 0.2332], ["As", 0.885, 0.125, 0.2332], ["As", 0.6151, 0.875, 0.2332], ["As", 0.885, 0.625, 0.2332], ["Ga", 0.0, 0.25, 0.1866], ["In", 0.25, 0.0, 0.1866], ["Ga", 0.0, 0.75, 0.1866], ["In", 0.25, 0.5, 0.1866], ["Ga", 0.5, 0.25, 0.1866], ["In", 0.75, 0.0, 0.1866], ["Ga", 0.5, 0.75, 0.1866], ["In", 0.75, 0.5, 0.1866], ["As", 0.1151, 0.125, 0.1399], ["As", 0.385, 0.375, 0.1399], ["As", 0.1151, 0.625, 0.1399], ["As", 0.385, 0.875, 0.1399], ["As", 0.6151, 0.125, 0.1399], ["As", 0.885, 0.375, 0.1399], ["As", 0.6151, 0.625, 0.1399], ["As", 0.885, 0.875, 0.1399], ["Ga", 0.0033, 0.0039, 0.0939], ["In", 0.2463, 0.2522, 0.0894], ["Ga", 0.9934, 0.5034, 0.0926], ["In", 0.2417, 0.758, 0.0941], ["Ga", 0.4958, 0.0117, 0.0937], ["In", 0.7419, 0.2575, 0.0915], ["Ga", 0.4915, 0.5044, 0.0933], ["In", 0.7516, 0.7478, 0.095], ["As", 0.0995, 0.3828, 0.0417], ["As", 0.3958, 0.1412, 0.0411], ["As", 0.1152, 0.8835, 0.043], ["As", 0.3721, 0.6301, 0.0481], ["As", 0.6086, 0.3943, 0.0448], ["As", 0.8909, 0.1329, 0.05], ["As", 0.622, 0.8865, 0.0538], ["As", 0.8763, 0.6248, 0.0447], ["Ga", 0.9454, 0.2896, 0.9998], ["In", 0.2897, 0.9768, 0.003], ["Ga", 0.9906, 0.7537, 0.0007], ["In", 0.2153, 0.5354, 0.0], ["Ga", 0.4907, 0.297, 0.9916], ["In", 0.7802, 0.9798, 0.0085], ["Ga", 0.5037, 0.7608, 0.0135], ["In", 0.7239, 0.5301, 0.9928], ["O", 0.5148, 0.6702, 0.5796], ["O", 0.0197, 0.6293, 0.6201], ["O", 0.6969, 0.1358, 0.5973], ["Al", 0.4098, 0.8881, 0.5421], ["O", 0.2767, 0.816, 0.5235], ["Al", 0.8145, 0.2324, 0.582], ["O", 0.7607, 0.1813, 0.6858], ["O", 0.4389, 0.6589, 0.7382], ["O", 0.2623, 0.9274, 0.8564], ["Al", 0.677, 0.9797, 0.8857], ["Hf", 0.6216, 0.7916, 0.6156], ["O", 0.8503, 0.6437, 0.8393], ["O", 0.8424, 0.8429, 0.8046], ["Al", 0.7593, 0.9694, 0.7946], ["O", 0.7218, 0.7034, 0.5288], ["Al", 0.2563, 0.2147, 0.7757], ["O", 0.7017, 0.3192, 0.7687], ["O", 0.151, 0.2317, 0.5233], ["O", 0.496, 0.4144, 0.5737], ["O", 0.2153, 0.6158, 0.578], ["O", 0.722, 0.338, 0.5597], ["O", 0.5333, 0.0167, 0.9066], ["O", 0.7477, 0.12, 0.7952], ["O", 0.4354, 0.7872, 0.8995], ["O", 0.8902, 0.5098, 0.5808], ["O", 0.3786, 0.3931, 0.9745], ["O", 0.652, 0.9004, 0.6631], ["O", 0.5749, 0.2512, 0.9434], ["O", 0.0722, 0.4101, 0.5872], ["Al", 0.3713, 0.4728, 0.928], ["Hf", 0.3099, 0.7552, 0.848], ["O", 0.6277, 0.8107, 0.7555], ["O", 0.7365, 0.5764, 0.927], ["O", 0.1529, 0.2887, 0.7447], ["O", 0.8979, 0.2217, 0.7378], ["Al", 0.0339, 0.2202, 0.8981], ["Al", 0.4755, 0.8005, 0.7553], ["O", 0.5161, 0.9091, 0.5848], ["O", 0.6895, 0.8365, 0.916], ["O", 0.4974, 0.5465, 0.9139], ["Hf", 0.3442, 0.498, 0.7798], ["O", 0.5818, 0.3021, 0.6434], ["O", 0.5912, 0.1222, 0.7237], ["Hf", 0.899, 0.5977, 0.7376], ["O", 0.2014, 0.8944, 0.7425], ["O", 0.9422, 0.7589, 0.9002], ["Hf", 0.152, 0.8835, 0.5578], ["O", 0.9735, 0.0894, 0.6758], ["O", 0.3821, 0.1758, 0.8781], ["Hf", 0.2174, 0.3507, 0.6868], ["O", 0.5649, 0.2998, 0.8551], ["O", 0.8731, 0.8726, 0.4927], ["O", 0.911, 0.5923, 0.5084], ["O", 0.3819, 0.4049, 0.8798], ["O", 0.8785, 0.2938, 0.6275], ["Hf", 0.1889, 0.6515, 0.6419], ["O", 0.1503, 0.4879, 0.661], ["O", 0.3444, 0.1473, 0.7408], ["Hf", 0.7182, 0.7288, 0.8108], ["Al", 0.6588, 0.4636, 0.7648], ["O", 0.879, 0.851, 0.977], ["Hf", 0.5322, 0.4796, 0.852], ["Al", 0.713, 0.8552, 0.7112], ["O", 0.6122, 0.6511, 0.8532], ["O", 0.7209, 0.9239, 0.562], ["O", 0.1121, 0.0636, 0.5905], ["Al", 0.5643, 0.6668, 0.5263], ["O", 0.5963, 0.6736, 0.9799], ["O", 0.5183, 0.4737, 0.7865], ["O", 0.4394, 0.1732, 0.5754], ["O", 0.8468, 0.3932, 0.4903], ["Al", 0.2883, 0.8919, 0.6988], ["O", 0.037, 0.6664, 0.6969], ["Al", 0.5316, 0.177, 0.8934], ["Al", 0.8415, 0.8445, 0.9225], ["O", 0.9555, 0.2427, 0.9444], ["Hf", 0.6171, 0.1494, 0.6565], ["Hf", 0.24, 0.0723, 0.8849], ["O", 0.1028, 0.4782, 0.5097], ["O", 0.0215, 0.3291, 0.684], ["O", 0.1642, 0.784, 0.8068], ["Hf", 0.9756, 0.4485, 0.636], ["Hf", 0.0004, 0.755, 0.8405], ["O", 0.2566, 0.7474, 0.6892], ["Hf", 0.0347, 0.5884, 0.5551], ["O", 0.2132, 0.1186, 0.8157], ["O", 0.4666, 0.0047, 0.5132], ["O", 0.1452, 0.8222, 0.6193], ["Al", 0.958, 0.0329, 0.8711], ["O", 0.7873, 0.7376, 0.6104], ["Hf", 0.7254, 0.2698, 0.8346], ["Hf", 0.5857, 0.6948, 0.9157], ["O", 0.7494, 0.0825, 0.9591], ["O", 0.6839, 0.5091, 0.6124], ["O", 0.2919, 0.3911, 0.5632], ["Hf", 0.8526, 0.824, 0.5562], ["Al", 0.7041, 0.5582, 0.6636], ["O", 0.9914, 0.8832, 0.6904], ["Al", 0.6216, 0.3831, 0.6002], ["Al", 0.0045, 0.3226, 0.7418], ["Al", 0.4523, 0.0704, 0.7186], ["O", 0.4877, 0.7843, 0.5064], ["O", 0.956, 0.4533, 0.7573], ["O", 0.9129, 0.1739, 0.5478], ["O", 0.308, 0.0039, 0.937], ["Al", 0.9042, 0.2223, 0.6779], ["O", 0.1743, 0.2598, 0.8851], ["O", 0.6493, 0.1103, 0.4962], ["O", 0.2112, 0.5787, 0.7599], ["O", 0.0763, 0.0707, 0.9046], ["O", 0.3706, 0.5887, 0.8324], ["O", 0.6237, 0.4891, 0.7064], ["O", 0.5934, 0.6698, 0.6621], ["Al", 0.9392, 0.0008, 0.7221], ["O", 0.0232, 0.0232, 0.7651], ["O", 0.9408, 0.8924, 0.6076], ["O", 0.7998, 0.3495, 0.9845], ["O", 0.8367, 0.9715, 0.8919], ["O", 0.2377, 0.9945, 0.6629], ["O", 0.1477, 0.6908, 0.8748], ["O", 0.9912, 0.5155, 0.9009], ["O", 0.2566, 0.2404, 0.6434], ["O", 0.0262, 0.927, 0.8415], ["Hf", 0.7594, 0.2344, 0.9376], ["O", 0.3044, 0.9669, 0.5752], ["Al", 0.1031, 0.6061, 0.9176], ["O", 0.6168, 0.5324, 0.5047], ["Al", 0.4331, 0.9199, 0.9275], ["O", 0.3031, 0.3366, 0.8053], ["Al", 0.154, 0.3707, 0.5451], ["O", 0.9929, 0.6932, 0.776], ["O", 0.237, 0.5373, 0.934], ["Al", 0.0521, 0.1277, 0.5436], ["O", 0.7043, 0.4533, 0.8322], ["O", 0.3558, 0.435, 0.7134], ["Hf", 0.3777, 0.5486, 0.5763], ["O", 0.4051, 0.8099, 0.8025], ["O", 0.7939, 0.9687, 0.7359], ["O", 0.8001, 0.3427, 0.8881], ["O", 0.407, 0.5726, 0.5129], ["O", 0.0282, 0.7612, 0.5456], ["O", 0.8521, 0.5377, 0.6747], ["O", 0.4125, 0.3261, 0.4954], ["Hf", 0.3256, 0.0989, 0.6183], ["Hf", 0.9255, 0.7533, 0.6536], ["O", 0.4523, 0.0842, 0.6607], ["O", 0.4267, 0.9159, 0.7206], ["O", 0.362, 0.582, 0.6403], ["O", 0.684, 0.1423, 0.8804], ["Al", 0.7352, 0.1866, 0.7431], ["Al", 0.4119, 0.3063, 0.5516], ["Hf", 0.4695, 0.5619, 0.6908], ["Hf", 0.7762, 0.5028, 0.5352], ["Hf", 0.1438, 0.7229, 0.745], ["Al", 0.3027, 0.2971, 0.8603], ["O", 0.0863, 0.6579, 0.9713], ["O", 0.9339, 0.1775, 0.8587], ["O", 0.7415, 0.5962, 0.7662], ["O", 0.4277, 0.8692, 0.9811], ["Hf", 0.8337, 0.5152, 0.8813], ["O", 0.6617, 0.9193, 0.8334], ["Hf", 0.0697, 0.9766, 0.6431], ["O", 0.8101, 0.7434, 0.7006], ["Hf", 0.6037, 0.0426, 0.554], ["Hf", 0.1504, 0.9638, 0.7975], ["O", 0.0686, 0.9965, 0.5155]]}, "definitions": "The barrier for holes is the channel's valence edge less the insulator's, and that for electrons is the insulator's conduction edge less the channel's. By our own rule, the glass's valence edge passes over one filled level for every 20 anions, which in oxides usually puts it 0.2 to 0.7 eV under the highest, and with nitrogen can put it further. Its conduction edge passes over up to as many empty levels that are spread over fewer than ten atoms.", "run_times": ["r²SCAN and HSE06 on the channel's crystal in our DFT code (8 atoms): 279 s on 16 vCPUs (AMD EPYC).", "melt, quench and vibrations of the glass with PET-MAD, 6 runs (110 atoms): 1,183 to 3,055 s each on 4 vCPUs (AMD EPYC, Intel Xeon).", "r²SCAN relaxation of the glass in our DFT code, 6 runs (110 atoms): 103 to 421 s each on 16 vCPUs (AMD EPYC, Intel Xeon).", "levels of the glass in our DFT code, once with HSE06 and twice with dielectric-dependent PBE0, 6 runs (110 atoms): 289 to 497 s each on 16 vCPUs (AMD EPYC).", "melt and quench of the insulator on the channel with PET-MAD, 10 runs (254 atoms): 557 to 2,826 s each on 16 vCPUs (AMD EPYC, Intel Xeon).", "r²SCAN relaxation of the stack in our DFT code, 10 runs (254 atoms): 331 to 510 s each on 16 vCPUs (AMD EPYC, Intel Xeon)."]}